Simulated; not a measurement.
{"formula": "AuTeI", "space_group": "P2_1/c", "property": "relaxed structure and ground state", "method": {"name": "BEEF-vdW", "program": "VASP 6.6.1", "in_general": "The crystal is relaxed with density functional theory in VASP, a plane-wave PAW code, using BEEF-vdW, a nonlocal van der Waals functional that was trained on molecules, solids and surfaces, with spin. DFT starts from a learned potential's guess (PET-MAD or PET-OMat) where that lies near the starting structure, and from the starting structure too where the guess goes far. A few collinear magnetic orders are tried wherever a moment survives, and the relaxation keeps the starting symmetry unless such an order lowers it. All this is at 0 K, for perfectly ordered crystals, without zero-point energy, spin–orbit coupling or a Hubbard U. VASP gives the energies, forces and stresses, and our own optimiser moves the atoms and the cell, with the stress corrected for the finite cutoff.", "caveats": ["Spin–orbit coupling, which is left out, may narrow this gap. In our tests on 207 iodides, pooled over methods from PBE and r²SCAN to hybrids and G₀W₀, it took 0.2 eV off the gap in the median, and up to 0.5."]}, "values": {"volume_Å3_per_atom": 37.55, "density_g_per_cm3": 6.65, "formation_energy_eV_per_atom": -0.125, "band_gap_eV": 0.98, "least_direct_gap_eV": 1.03, "magnetic_order": "none"}, "structure": {"cell": {"a": 8.031, "b": 7.893, "c": 7.457, "beta": 107.58}, "sites": [["Au", "4e", 0.0429, 0.1354, 0.2673], ["Te", "4e", 0.1524, 0.6386, 0.9953], ["I", "4e", 0.3167, 0.0691, 0.1275]], "relaxed_in": "BEEF-vdW", "starting_structure": "a measured one from the Crystallography Open Database", "before_relaxation": {"space_group": "P2_1/c", "cell": {"a": 7.313, "b": 7.624, "c": 7.255, "beta": 106.26}, "sites": [["Au", "4e", 0.0346, 0.1395, 0.263], ["Te", "4e", 0.172, 0.6301, 0.991], ["I", "4e", 0.3242, 0.0857, 0.1108]]}}, "measured": ["Measured at an unlisted temperature: a = 7.313 Å, b = 7.624 Å, c = 7.255 Å and β = 106.26° (Fenner and Mootz, Journal of Solid State Chemistry, 1978; COD 1510182). The relaxed volume is 16.0% larger. In the measured cell, the relaxed fractional coordinates put every atom within 0.20 Å of its measured place."], "notes_on_the_results": {"notes": ["Relaxed AuTeI: space group P2_1/c, 12 atoms in the primitive cell, 37.55 Å³ per atom, 6.65 g/cm³", "Neighbours: Au has 3 Te (1 at 2.70, 1 at 2.73 and 1 at 2.76 Å) and 1 I at 2.75 Å [AuTe₃I square, angles 75 to 102°]. Te has 3 Au (1 at 2.70, 1 at 2.73 and 1 at 2.76 Å). I has 1 Au at 2.75 Å.", "The strongest bonds, judged by their lengths, form layers, and the shortest contact between those is I–I at 4.11 Å.", "DFT ends in this structure both from the starting structure and from a learned potential's guess.", "Formation energy: −0.125 eV per atom, from fcc Au (space group Fm-3m), trigonal Te (space group P3_121) and solid I₂ (space group Cmce).", "Magnetism: no moments survive from a start with parallel spins.", "Band gap (BEEF-vdW): 0.98 eV, indirect, from a point near k = (0.08, 0.32, −0.22) to a point near k = (0, 0.38, 0). At their nearest, the two edges' k-points lie 0.19 Å⁻¹ apart. The least direct gap is 1.03 eV, at a point near k = (0.03, 0.39, 0.08). Spin–orbit coupling, which is left out, may narrow this gap. In our tests on 207 iodides, pooled over methods from PBE and r²SCAN to hybrids and G₀W₀, it took 0.2 eV off the gap in the median, and up to 0.5. Here k is in the reciprocal axes of the conventional cell."]}, "run_times": {"this_calculation": ["VASP, BEEF-vdW single point, 2 runs (12 atoms, spin-polarised, light settings): 98 s (16 k-points) and 1.9 min (12 k-points) on 16 vCPUs (AMD EPYC).", "The learned potential PET-OMat, finite-difference Hessian to precondition DFT's relaxation, 4 runs (12 atoms): 9 to 11 s each on 4 vCPUs (AMD EPYC), summing to 40 s.", "VASP, BEEF-vdW relaxation, 4 runs (12 atoms): from 3.7 min (8 k-points, 3 steps) to 9.0 min (48 k-points, 3 steps) on 16 vCPUs (AMD EPYC), summing to 29 min.", "VASP, BEEF-vdW single point with band energies (12 atoms, 3×3×3 k-mesh, bands at 230 k-points): 8.7 min on 16 vCPUs (AMD EPYC).", "Together these used 11 vCPU-hours."]}}